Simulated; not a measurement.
{"formula": "Pd5Au6Bi", "space_group": "Immm", "property": "plasma frequency and Fermi velocity", "method": {"name": "r²SCAN", "program": "The DFT code and BoltzTraP2 26.3.1", "known_error": "In our tests on 28 metals, its plasma frequencies missed the measured ones by 13% in the median and were mostly too high, most of all in the magnets Fe and FeSn, at 1.7 and 2.6 times the measured."}, "notes": ["BoltzTraP2 interpolated the bands from 1272 irreducible k-points. The sums over the Fermi surface are at 300 K, without spin–orbit coupling. The plasma frequency is Drude's, unscreened. All electrons are taken to have one mean free path λ, which isn't calculated. Correlations that make electrons heavier are left out."], "structure": {"cell": {"a": 4.174, "b": 8.155, "c": 12.086}, "sites": [["Pd", "2a", 0, 0, 0], ["Pd", "4i", 0, 0, 0.3446], ["Pd", "4j", 0.5, 0, 0.1769], ["Au", "4h", 0, 0.2773, 0.5], ["Au", "8l", 0, 0.234, 0.1711], ["Bi", "2d", 0.5, 0, 0.5]], "relaxed_in": "r²SCAN", "starting_structure": "a calculated one from the Alexandria database"}, "values": {"plasma_frequency_eV": 3.81, "rms_fermi_velocity_1e5_m_per_s": 5.5, "resistivity_times_mean_free_path_1e-16_ohm_m2": 19.9, "lowest_plasma_frequency_eV": 3.74, "highest_plasma_frequency_eV": 3.91, "resistivity_times_mean_free_path_along_best_axis_1e-16_ohm_m2": 19.0, "resistivity_times_mean_free_path_along_worst_axis_1e-16_ohm_m2": 20.7}, "ground_state": {"method": "r²SCAN", "program": "dft", "energy_above_hull_meV_per_atom": 46, "magnetic_order": "none"}, "notes_on_the_results": {"notes": ["The plasma frequency is 3.91 eV along b, 3.78 along c and 3.74 along a, with a root mean square of 3.81. On their own k-mesh, these sums have 0.32 states per eV and atom at the Fermi level.", "The resistivity times λ is 19.0 × 10⁻¹⁶ Ω m² along b, 20.1 along c and 20.7 along a, with a harmonic mean of 19.9."]}, "run_times": {"this_property": ["r²SCAN single point with band energies, 8 runs (12 atoms, 288 k-points): from 8 s (bands at 76 k-points) to 61 s (bands at 320 k-points) on 16 vCPUs, summing to 4.1 min.", "BoltzTraP2, band interpolation and Boltzmann transport, 4 runs (12 atoms): from 4 s (5 bands, 76 irreducible k-points) to 12 s (6 bands, 1,272 irreducible k-points) on 4 vCPUs (AMD EPYC), summing to 27 s.", "Together these used 67 vCPU-minutes."]}}